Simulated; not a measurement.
{"formula": "Mg3ZnSe4", "space_group": "P-43m", "property": "band gap's change with temperature", "method": {"name": "the non-adiabatic theory of Allen, Heine and Cardona, with r²SCAN's electrons and harmonic phonons from displaced atoms in a supercell, and a learned potential's thermal expansion", "program": "VASP 6.6.1, with our DFT code for the Born charges, the electronic permittivity and the expansion's effect on the gap; UPET 0.3.1 for the learned potentials; phonopy 4.13.0 to test the phonons; and our own scripts for the force constants, the longest polar waves, Fröhlich's estimate and the expansion", "known_error": "In our tests on tetrahedral group IV, III–V and II–VI semiconductors, 12 slopes near 300 K were typically 12% off measurement, mostly too gentle, and 15 zero-point shifts 40% off (most against the values in Miglio et al., arXiv:2011.12765), mostly too large in size, but other crystals may err far more: in LiH the method missed nearly all of the gap's measured fall from 0 to 300 K."}, "notes": ["Each shift, and each change of the cell, is from the static crystal, whose atoms are at rest. A band edge's shift is positive upward in energy. The edges' wave vectors are the ground state's, and a real or warm crystal may order its valleys otherwise. Excitons, spin–orbit coupling and the phonons' anharmonicity are left out.", "The thermal expansion is by the quasi-harmonic approximation to first order, in the learned potential PET-OMAD, on a structure that the potential relaxed and DFT didn't. Its strains are put on the cell that is given, and DFT gives their effect on the gap.", "Such potentials' expansions are typically 10 to 20% off measurement, and sometimes far more.", "The phonons were calculated in one supercell, of 64 atoms and with one wave vector for its electrons, and interpolated to a mesh of 18×18×18, with a correction for longer polar waves.", "A broadening of the levels by 20 meV leaves the polar phonons' part of the slope unsure by about 20%, and usually too steep.", "The interpolation has the atoms' dipoles but not their quadrupoles, which overstates the piezoelectric coupling to sound, and can steepen the gap's fall by a few hundredths of a meV/K.", "The vibrations are calculated without rVV10, in the cell that was relaxed with it.", "Fröhlich's binding, αħω, is what the field of the polar phonons alone would give a carrier at its band edge, and is only for comparison. Its mass is the square of the mean of √m over directions and over the edge's bands, a polar phonon's energy from the edge.", "The gap at 300 K is the ground state's gap plus the shift, so it has that gap's error.", "The remaining notes are on the crystal's structure and ground state.", "The gap in r²SCAN+rVV10 is typically 20 to 30% too narrow, by our tests."], "values": {"slope_at_300_K_meV_per_K": -0.76, "zero_point_shift_meV": -151, "shift_at_300_K_meV": -305, "change_from_0_to_300_K_meV": -154, "band_gap_at_300_K_in_r²SCAN+rVV10_eV": 2.48, "by_vibrations_at_a_fixed_lattice": {"slope_at_300_K_meV_per_K": -0.69, "zero_point_shift_meV": -130, "shift_at_300_K_meV": -276}, "by_thermal_expansion": {"slope_at_300_K_meV_per_K": -0.07, "zero_point_shift_meV": -21, "shift_at_300_K_meV": -29}, "valence_edge_at_a_fixed_lattice": {"at": "Γ", "slope_at_300_K_meV_per_K": 0.4, "zero_point_shift_meV": 84, "shift_at_300_K_meV": 169}, "conduction_edge_at_a_fixed_lattice": {"at": "Γ", "slope_at_300_K_meV_per_K": -0.28, "zero_point_shift_meV": -46, "shift_at_300_K_meV": -108}, "frohlich_coupling": {"hole": 1.6, "electron": 0.65}, "frohlich_binding_meV": {"hole": 60, "electron": 25}, "frohlich_mass_m_e": {"hole": 1.2, "electron": 0.2}, "mean_electronic_permittivity": 4.7, "mean_static_permittivity": 7.3, "mean_polar_phonon_meV": 38, "mean_phonon_meV": 23, "rms_displacement_along_one_axis_pm": {"Mg": {"0 K": 6.0, "300 K": 11.8}, "Zn": {"0 K": 5.0, "300 K": 12.1}, "Se": {"0 K": 4.5, "300 K": 10.8}}, "volume_change_in_a_learned_potential_percent": {"0 K": 0.52, "300 K": 0.72}}, "structure": {"cell": {"a": 5.857}, "sites": [["Mg", "3c", 0, 0.5, 0.5], ["Zn", "1a", 0, 0, 0], ["Se", "4e", 0.2434, 0.2434, 0.2434]], "relaxed_in": "r²SCAN+rVV10", "starting_structure": "a calculated one from the Alexandria database"}, "ground_state": {"method": "r²SCAN+rVV10", "program": "our DFT code", "energy_above_hull_meV_per_atom": 31, "band_gap_eV": 2.79, "magnetic_order": "none"}, "notes_on_the_results": {"notes": ["A second learned potential, PET-MAD, gives its own expansion, likewise of a structure that it relaxed, which moves the gap by −19 meV at 0 K and −28 meV at 300 K, with a slope of −0.068 meV/K.", "Halving that mesh moves the shifts at 0 and 300 K by 10 and 1 meV, and the slope by 0.04 meV/K.", "In VASP's runs for the vibrations, the gap between the wave vectors of the ground state's edges is 2.84 eV before any shift."]}, "run_times": {"this_property": ["Our DFT code, r²SCAN single point (8 atoms, 5×5×5 k-mesh): 5 s on 4 vCPUs (AMD EPYC).", "Our DFT code, r²SCAN DFPT permittivity and Born charges with their ground state (8 atoms, 5×5×5 k-mesh, 5×5×5 k-mesh for the density and further k-points of its own for the field's response): 39 s on 4 vCPUs (Intel Xeon Platinum 8259CL).", "The learned potential PET-OMAD, relaxation, and quasi-harmonic phonons in supercells (8-atom unit cell): 42 s on 4 vCPUs (Intel Xeon).", "Our DFT code, r²SCAN+rVV10 single point, 7 runs (8 atoms, 256 k-points): 6 to 11 s each on 4 vCPUs (AMD EPYC), summing to 65 s.", "Our DFT code, r²SCAN+rVV10 single point with band energies, 7 runs (8 atoms, 54 k-points, bands at 26 k-points): 6 to 12 s each on 4 vCPUs (AMD EPYC), summing to 57 s.", "The learned potential PET-MAD, relaxation, and quasi-harmonic phonons in supercells (8-atom unit cell): 66 s on 4 vCPUs (Intel Xeon)."]}}